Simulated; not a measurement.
{"formula": "MnNiRhAl", "space_group": "F-43m", "property": "optical response and colour of a metal", "method": {"name": "r²SCAN", "program": "dft", "known_error": "In our tests on 21 metals, its reflectance near 633 nm missed the measured one by 4 percentage points in the median, but by 19 to 28 in copper, TiN and AuAl₂, and in an earlier test by 38 in VN."}, "notes": ["The spectrum is that of independent particles, without local fields or spin–orbit coupling. The free electrons' damping isn't calculated, but taken as 0.1 eV. The transitions between bands are smeared by 0.1 eV, and their lifetimes, which would smooth peaks and dips, are left out.", "A reflectance is a flat surface's at normal incidence, and the colour is that of its mirror reflection in daylight. They and ε are means over polarisations. The film is free-standing and has that mean ε, and the sunlight is AM1.5G. The sphere is far smaller than the wavelength, and a value for a range is a mean over photon energy. The dip is the lowest clear local minimum from 390 to 750 nm, and its place is only rough.", "These are the figures of the magnetic order that is given, and can change much with that order. The plasma energy and colour can be far off if the moments are false.", "The lowest plasmon is taken as the first energy at which ε₁ rises through zero with an ε₂ under 2, or under 5 if that zero is sharp. The strongest peak of energy loss can lie far higher. Over 8 eV ε₁ often grazes zero, so the plasmon can be many eV wide, and another zero could have counted. Its energy hasn't been tested against measurement.", "The remaining notes are on the crystal's structure and ground state.", "r²SCAN can give a metal moments that are too large, or that the real one lacks, and can choose the wrong order."], "values": {"unscreened_plasma_energy_of_free_electrons_eV": 5.6, "lowest_plasmon_eV": 16.51, "interband_onset_eV": null, "reflectance_percent": {"450 nm": 39, "550 nm": 48, "633 nm": 52, "650 nm": 52}, "permittivity_at_633_nm": {"ε1": -1.4, "ε2": 16}, "dip_in_reflectance": {"wavelength_nm": 450, "reflectance_percent": 39}, "interband_ε2": {"0.5 eV": 27, "0.75 eV": 15, "1 eV": 14, "1.25 eV": 14, "1.5 eV": 17, "2 eV": 15, "3 eV": 12, "5 eV": 8.6}, "plasmonic_quality_−ε1/ε2_at_633_nm": 0.09, "colour_CIELAB": {"L*": 75, "a*": 2, "b*": 8, "C*": 9}, "sunlight_absorbed_by_an_opaque_piece_percent": 44, "daylight_through_a_10_nm_film_percent": 33, "absorption_of_a_small_sphere_in_water_um2_per_um3": {"400 to 700 nm": 18, "700 to 1350 nm": 7.7}, "mean_interband_ε2_from_800_to_2500_nm": 16}, "structure": {"cell": {"a": 5.912}, "sites": [["Mn", "4a", 0, 0, 0], ["Ni", "4c", 0.25, 0.25, 0.25], ["Rh", "4d", 0.75, 0.75, 0.75], ["Al", "4b", 0.5, 0.5, 0.5]], "relaxed_in": "r²SCAN", "starting_structure": "a calculated one from the Open Quantum Materials Database"}, "ground_state": {"method": "r²SCAN", "program": "dft", "energy_above_hull_meV_per_atom": 51, "magnetic_order": "ferromagnetic"}, "notes_on_the_results": {"notes": ["The mean ε₁ first rises through zero at 1.45 eV, but with an ε₂ of 18 that is too damped to count as a plasmon. The lowest zero that is sharp, or has little loss, is the plasmon at 16.51 eV.", "Up to 8 eV, the mean ε₂ of the transitions between bands has local peaks of 18 at 1.6 eV and 14 at 3.9 eV. It is already over 1 at 0.3 eV, the lowest energy that is looked at, so no onset is given. A clear window, in which it stays under 1 just above the plasmon, is looked for only where the plasmon lies under 5 eV.", "Between 0.5 and 5 eV, a small sphere of it in water absorbs with its most prominent peak at 3.16 eV, where its cross-section for each volume is 27 μm² per μm³ and ε is 1.6 + 10i. By 5 eV that cross-section has risen further, to 60. The sphere's plasmon needs ε₁ near −3.5 and a small ε₂."]}, "run_times": {"this_property": ["r²SCAN single point with independent-particle optics (4 atoms, 16×16×16 k-mesh, 64 bands, k·p interpolation between the k-points, spin-polarised): 2.8 min on 4 vCPUs (Intel Xeon)."]}}